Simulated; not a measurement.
{"material": "TiRe on Si(111)", "family": "metallic compounds on silicon and germanium", "design": {"semiconductor": "Si", "face": "(111)", "contact": "TiRe"}, "name": "TiRe on Si(111)", "semiconductor": "Si", "semiconductor_face": "(111)", "contact": "TiRe", "contact_structure": "relaxed from COD 1523516", "contact_space_group": "Pm-3m", "spin": "none, so any magnetic order is left out", "terminating_element": null, "segregated_element": null, "method": "Periodic cells of alternating semiconductor and contact, each with two interfaces and its own orientation of the contact, which takes the strain. The learned potential PET-MAD chose each cell's endings and arrangement. Our DFT code then relaxed all but the semiconductor's middle in r²SCAN (PAW, 480 eV). A barrier joins r²SCAN's Fermi level to the bulk's HSE06 band edges through the electrostatic potential in that middle, with spin–orbit coupling in the valence edge. It and the interface energy are means of the cell's two interfaces. The interface energy is against the bulk semiconductor and the strained contact, whose strain energy is the learned potential's, at the chemical potentials given, which are in the middle of any range that is left free, and against the pure element for any added atoms. That with no reservoir has each cell at the potentials that favour it least, of those that the two crystals allow. A relaxation has settled once its forces are under 0.12 eV/Å and the next step promises under 0.03 eV, or once they are under 0.35 eV/Å and two steps have gained under 0.03 eV.", "check_against_measurements": {"summary": "This method failed its comparison with measurements on such contacts. Against published barriers of 12 compound contacts on Si and Ge, half of them sputtered nitrides and most with one reading, it was 0.30 eV off (root mean square). The difference between two contacts was 0.36 eV off, which is worse than the 0.26 eV of predicting none, and had the right sign in only 7 of 18 pairs that differ by 0.2 eV or more. Three of the nitrides, including the worst miss, had an amorphous layer at the interface, which the calculation lacks, but it fails without them too. SiGe and interface energies are unchecked. So these values are this method's, and aren't known to be a real contact's.", "properties": {}}, "notes": ["every interface is clean and at 0 K; the search lets the outer 3 to 4 Å of each crystal mix, which for a reactive metal can take up most or all of the contact, as that may be only 11 Å thick", "the search is short and can miss the lowest arrangement, and the barriers have no image lowering or band bending", "the k-mesh is shifted to leave out the zone's centre, so states at a band's very edge aren't sampled; a negative barrier means that the Fermi level lies in the band, and its size is rough", "VASP supplied the band edges' small steps from the k-mesh to the true extrema, and the spin–orbit shift"], "caution": "Some of these results are doubtful; see the notes after them.", "electron_barrier_eV": 0.26, "hole_barrier_eV": 0.86, "hse06_band_gap_eV": 1.12, "interface_energy_J_per_m2": 0.28, "interface_energy_with_no_reservoir_J_per_m2": 0.56, "values_are": "means over the cells", "cells_without_a_result": 0, "barrier_standard_error_eV": 0.14, "barrier_standard_error_is": "from the 0.14 eV by which such a contact's cells usually scatter", "chemical_potentials_against_the_elements_eV": {"Si": 0.0, "Ti": -0.44, "Re": -0.44}, "cells": [{"contact_face": "(111)", "contact_strains_percent": [1.2, 1.2], "area_angstrom2": 51.3, "formula": "Re21Si62Ti25", "electron_barrier_eV": 0.26, "hole_barrier_eV": 0.86, "interface_energy_J_per_m2": 0.28, "depth_of_the_deepest_atom_whose_bonding_differs_from_the_bulks_angstrom": 4.0, "k_mesh": [4, 4, 1], "largest_force_eV_per_angstrom": 0.118, "relaxation_settled": true, "thickest_mixed_layer_angstrom": 2.1, "contact_atoms": 46, "contact_atoms_over_3.6_angstrom_from_the_semiconductors": 24, "structure_from_the_learned_potential": {"lattice_angstrom": [[7.693, 0.0, 0.0], [-3.846, 6.662, 0.0], [0.78, 1.157, 36.618]], "species": ["Re", "Re", "Re", "Ti", "Ti", "Ti", "Re", "Re", "Re", "Ti", "Ti", "Ti", "Si", "Si", "Si", "Si", "Si", "Si", "Si", "Ti", "Ti", "Si", "Si", "Si", "Si", "Si", "Si", "Si", "Si", "Si", "Si", "Si", "Si", "Si", "Si", "Si", "Si", "Si", "Si", "Si", "Si", "Si", "Si", "Si", "Si", "Si", "Si", "Si", "Si", "Si", "Si", "Si", "Si", "Si", "Si", "Si", "Si", "Si", "Si", "Si", "Si", "Si", "Si", "Si", "Si", "Si", "Si", "Si", "Si", "Ti", "Ti", "Si", "Si", "Si", "Si", "Si", "Si", "Si", "Re", "Re", "Re", "Ti", "Ti", "Ti", "Re", "Re", "Re", "Ti", "Ti", "Ti", "Re", "Re", "Re", "Ti", "Ti", "Ti", "Re", "Re", "Re", "Ti", "Ti", "Ti", "Re", "Re", "Re", "Ti", "Ti", "Ti"], "cartesian_positions_angstrom": [[-3.73, 6.56, -15.137], [0.059, 4.314, -15.063], [3.964, 2.064, -15.01], [2.646, 4.312, -14.488], [-1.147, 6.533, -14.191], [6.496, 2.109, -14.16], [1.415, 2.155, -13.289], [5.14, 4.291, -13.28], [1.437, 6.53, -13.203], [-3.626, 6.576, -12.632], [0.169, 4.312, -12.457], [3.816, 2.152, -12.342], [2.719, 4.597, -12.109], [-1.719, 5.512, -11.34], [-0.05, 2.005, -11.282], [5.755, 3.196, -10.982], [4.098, 0.008, -10.915], [1.846, 3.183, -10.602], [2.604, 6.635, -10.584], [1.802, 0.808, -9.966], [4.02, 4.629, -9.961], [0.036, 6.626, -8.393], [-1.869, 3.318, -8.381], [3.806, 6.658, -8.261], [1.982, 3.336, -8.226], [0.011, 4.443, -7.501], [5.73, 1.129, -7.489], [1.98, 1.073, -7.426], [3.943, 4.42, -7.406], [1.923, 1.11, -5.104], [0.0, 4.442, -5.104], [5.77, 1.11, -5.104], [3.846, 4.442, -5.104], [3.846, 2.221, -4.318], [1.923, 5.552, -4.318], [0.0, 2.221, -4.318], [-1.923, 5.552, -4.318], [3.846, 2.221, -1.963], [1.923, 5.552, -1.963], [0.0, 2.221, -1.963], [-1.923, 5.552, -1.963], [-1.923, 3.331, -1.178], [-3.846, 6.662, -1.178], [1.923, 3.331, -1.178], [0.0, 6.662, -1.178], [-1.923, 3.331, 1.178], [-3.846, 6.662, 1.178], [1.923, 3.331, 1.178], [0.0, 6.662, 1.178], [0.0, 4.442, 1.963], [1.923, 1.11, 1.963], [3.846, 4.442, 1.963], [5.77, 1.11, 1.963], [0.0, 4.442, 4.318], [1.923, 1.11, 4.318], [3.846, 4.442, 4.318], [5.77, 1.11, 4.318], [1.923, 5.552, 5.104], [3.846, 2.221, 5.104], [-1.923, 5.552, 5.104], [0.0, 2.221, 5.104], [3.899, 2.197, 7.432], [1.88, 5.578, 7.417], [-0.041, 2.167, 7.436], [-1.929, 5.577, 7.539], [1.923, 3.334, 8.224], [3.774, 6.628, 8.377], [3.86, 0.018, 8.404], [-1.898, 3.364, 8.394], [3.778, 2.157, 9.986], [0.104, 2.048, 10.006], [5.83, 0.006, 10.277], [1.86, 0.383, 10.681], [1.969, 4.234, 10.418], [-2.131, 3.683, 10.842], [3.492, 5.492, 12.055], [-0.199, 3.41, 12.105], [3.578, 0.916, 12.145], [6.04, 1.11, 12.394], [-1.718, 5.457, 12.489], [2.211, 3.199, 12.534], [0.865, 1.046, 13.403], [0.927, 5.488, 13.465], [4.712, 3.237, 13.458], [3.446, 5.486, 14.412], [-0.402, 3.25, 14.435], [3.449, 1.034, 14.463], [6.022, 1.044, 15.293], [-1.688, 5.474, 15.301], [2.165, 3.247, 15.311], [0.881, 5.48, 16.143], [0.882, 1.035, 16.15], [4.735, 3.247, 16.165], [-0.399, 3.251, 17.095], [3.445, 5.477, 17.063], [3.447, 1.03, 17.106], [6.009, 1.03, 17.956], [2.169, 3.255, 17.952], [-1.685, 5.463, 17.945], [0.865, 5.472, 18.847], [0.885, 1.043, 18.842], [4.738, 3.235, 18.86], [-0.401, 3.248, 19.789], [3.44, 5.473, 19.671], [3.451, 1.024, 19.788], [5.997, 1.051, 20.63], [2.166, 3.244, 20.6], [-1.676, 5.457, 20.601]]}, "structure_relaxed_in_r2scan": {"lattice_angstrom": [[7.693, 0.0, 0.0], [-3.846, 6.662, 0.0], [0.75, 1.115, 36.644]], "species": ["Re", "Re", "Re", "Ti", "Ti", "Ti", "Re", "Re", "Re", "Ti", "Ti", "Ti", "Si", "Si", "Si", "Si", "Si", "Si", "Si", "Ti", "Ti", "Si", "Si", "Si", "Si", "Si", "Si", "Si", "Si", "Si", "Si", "Si", "Si", "Si", "Si", "Si", "Si", "Si", "Si", "Si", "Si", "Si", "Si", "Si", "Si", "Si", "Si", "Si", "Si", "Si", "Si", "Si", "Si", "Si", "Si", "Si", "Si", "Si", "Si", "Si", "Si", "Si", "Si", "Si", "Si", "Si", "Si", "Si", "Si", "Ti", "Ti", "Si", "Si", "Si", "Si", "Si", "Si", "Si", "Re", "Re", "Re", "Ti", "Ti", "Ti", "Re", "Re", "Re", "Ti", "Ti", "Ti", "Re", "Re", "Re", "Ti", "Ti", "Ti", "Re", "Re", "Re", "Ti", "Ti", "Ti", "Re", "Re", "Re", "Ti", "Ti", "Ti"], "cartesian_positions_angstrom": [[-3.741, 6.554, -15.175], [0.066, 4.317, -15.114], [3.952, 2.073, -15.087], [2.65, 4.306, -14.517], [-1.164, 6.528, -14.243], [6.49, 2.092, -14.234], [1.394, 2.146, -13.323], [5.148, 4.286, -13.313], [1.426, 6.524, -13.237], [-3.622, 6.569, -12.661], [0.134, 4.317, -12.52], [3.838, 2.133, -12.449], [2.696, 4.595, -12.13], [-1.718, 5.504, -11.348], [-0.075, 1.992, -11.315], [5.728, 3.174, -10.946], [4.1, 0.013, -10.943], [1.836, 3.156, -10.651], [2.615, 6.662, -10.584], [1.842, 0.809, -9.989], [3.985, 4.594, -9.995], [0.051, 6.653, -8.369], [-1.842, 3.315, -8.351], [3.844, 6.629, -8.3], [2.018, 3.326, -8.252], [0.044, 4.454, -7.504], [5.771, 1.122, -7.487], [1.994, 1.086, -7.413], [3.98, 4.394, -7.396], [1.923, 1.11, -5.104], [0.0, 4.442, -5.104], [5.77, 1.11, -5.104], [3.846, 4.442, -5.104], [3.846, 2.221, -4.318], [1.923, 5.552, -4.318], [0.0, 2.221, -4.318], [-1.923, 5.552, -4.318], [3.846, 2.221, -1.963], [1.923, 5.552, -1.963], [0.0, 2.221, -1.963], [-1.923, 5.552, -1.963], [-1.923, 3.331, -1.178], [-3.846, 6.662, -1.178], [1.923, 3.331, -1.178], [0.0, 6.662, -1.178], [-1.923, 3.331, 1.178], [-3.846, 6.662, 1.178], [1.923, 3.331, 1.178], [0.0, 6.662, 1.178], [0.0, 4.442, 1.963], [1.923, 1.11, 1.963], [3.846, 4.442, 1.963], [5.77, 1.11, 1.963], [0.0, 4.442, 4.318], [1.923, 1.11, 4.318], [3.846, 4.442, 4.318], [5.77, 1.11, 4.318], [1.923, 5.552, 5.104], [3.846, 2.221, 5.104], [-1.923, 5.552, 5.104], [0.0, 2.221, 5.104], [3.941, 2.217, 7.422], [1.935, 5.577, 7.418], [-0.014, 2.162, 7.419], [-1.896, 5.588, 7.558], [1.937, 3.344, 8.248], [3.811, 6.657, 8.383], [3.918, 0.041, 8.372], [-1.877, 3.369, 8.424], [3.773, 2.168, 10.007], [0.036, 2.099, 10.009], [5.768, 0.064, 10.243], [1.767, 0.508, 10.797], [1.928, 4.293, 10.408], [-2.169, 3.673, 10.893], [3.434, 5.478, 12.111], [-0.202, 3.451, 12.118], [3.601, 0.857, 12.151], [6.027, 1.092, 12.418], [-1.75, 5.465, 12.524], [2.198, 3.164, 12.504], [0.841, 1.046, 13.418], [0.898, 5.482, 13.498], [4.693, 3.222, 13.474], [3.418, 5.46, 14.456], [-0.419, 3.232, 14.456], [3.426, 1.01, 14.476], [6.005, 1.036, 15.309], [-1.711, 5.462, 15.313], [2.148, 3.226, 15.309], [0.866, 5.46, 16.147], [0.863, 1.025, 16.148], [4.716, 3.236, 16.16], [-0.421, 3.23, 17.085], [3.427, 5.456, 17.06], [3.423, 1.01, 17.089], [5.985, 1.003, 17.966], [2.137, 3.225, 17.956], [-1.711, 5.438, 17.958], [0.844, 5.442, 18.818], [0.858, 1.007, 18.817], [4.703, 3.206, 18.828], [-0.428, 3.222, 19.747], [3.418, 5.445, 19.658], [3.421, 1.0, 19.751], [5.959, 1.014, 20.616], [2.125, 3.201, 20.595], [-1.704, 5.417, 20.595]]}}], "notes_on_the_results": {"notes": ["in its cell the two crystals have mixed, so the interface isn't abrupt: the barrier there is that of the mixed layer found, and not of the contact's own crystal and face, and the interface energy includes the heat of that reaction, as far as this thin cell and short search let it go", "the search could add or remove atoms at the chemical potentials given, as if from a reservoir, and the interface energy includes what that gained; had the two crystals been their only source, with pure elements left over, the same cells would give 0.56 J/m², or less if those elements reacted in turn"]}, "run_times": ["structure search with the learned potential PET-MAD (108 atoms): 503 s on 16 vCPUs (AMD EPYC).", "r²SCAN relaxation in our DFT code (108 atoms): 77 s on 16 vCPUs (AMD EPYC).", "r²SCAN single point in our DFT code (108 atoms): 695 s on 16 vCPUs (Intel Xeon)."]}